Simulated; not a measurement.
{"formula": "Ta2C", "space_group": "P-3m1", "property": "dilute substitutional solute", "of": {"solute": "Ca", "on_the_site_of": "Ta"}, "method": {"name": "r²SCAN supercell, relaxed in a fixed cell and corrected for its strain", "program": "dft", "known_error": "In pure non-magnetic metals, plain r²SCAN missed 22 measured heats of solution by 0.13 eV on average and up to 0.5, 32 changes of volume by 0.6 Å³ and up to 3.8, with transition metals' the worst, and 18 bindings with a vacancy by 0.07 eV and up to 0.2, and all three heats at saturation were 0.3 to 0.7 eV too high; no compound was checked."}, "notes": ["One atom of Ca took the place of one of Ta in a supercell of 54 atoms that repeats every 9.3 Å, and the atoms were relaxed in the fixed cell.", "No site between the atoms was calculated. Each relaxation kept its starting symmetry, so a lower form with less would have been missed. Zero-point motion and the entropy of vibrations are left out.", "The values leave out spin–orbit coupling."], "caution": "The crystal's structure or ground state is in some doubt; see the notes after the results.", "structure": {"cell": {"a": 3.11, "c": 4.943}, "sites": [["Ta", "2d", "1/3", "2/3", 0.2534], ["C", "1a", 0, 0, 0]], "relaxed_in": "r²SCAN", "starting_structure": "a measured one from the Crystallography Open Database"}, "values": {"replaces": "Ta", "heat_of_solution_from_its_element_eV": 2.91, "chemical_potential_of_the_replaced_atom_for_that_heat_from_its_element_eV": -0.64, "heat_of_solution_at_saturation_eV": 2.91, "change_of_volume_Å3_per_solute_atom": 6.7, "strongest_binding_with_a_neighbouring_vacancy_that_is_not_rare_at_that_chemical_potential_eV": 0.93, "that_vacancy_is_of": "C"}, "ground_state": {"method": "r²SCAN", "program": "dft", "energy_above_hull_meV_per_atom": 0, "magnetic_order": "none"}, "notes_on_the_results": {"notes": ["Its heat of solution on Ta is 2.91 eV, counted from fcc Ca (space group Fm-3m). That is for the growth of the host that favours the solute most, with a chemical potential, counted from the element at 0 K, of −0.64 eV for Ta, in equilibrium with solid Ta₄C₃ from our own calculations. None of the compounds of Ca that were calculated would form first in that growth, so the heat at saturation is the same. The higher that is, the less dissolves there. The other elements' sites weren't calculated, and may be cheaper.", "Relaxing moves the nearest atoms: 3 C by 0.09 Å outwards on average. By the cell's stress and the host's bulk modulus, each atom of Ca would swell the crystal by 6.7 Å³, or 49% of a mean atom's volume. For the fixed cell's strain, 0.04 eV has been taken off its energy there. No moment was put on the solute.", "Its binding energy with a vacancy of C at 2.19 Å is 0.93 eV, so they attract. There the Ca, which is on Ta, moves 0.13 Å towards the empty site. With other neighbours it is 1.52 eV for Ta at 3.03 Å, 0.09 eV for Ta at 3.11 Å and −0.74 eV for Ta at 3.08 Å. Each is counted from the solute and the vacancy in cells of their own, with every cell corrected for its strain. A lone vacancy takes 2.69 eV on C and 4.81 eV on Ta, in the growth for which the heat of solution is given. A kind that takes over 0.3 eV more than the cheapest is rare, and its binding doesn't count.", "The remaining notes are on the crystal's structure and ground state.", "Learned potentials relaxed some other structures of this formula and put them higher, and DFT didn't calculate them, so one may still be lower."]}, "run_times": {"this_property": ["Choice of a supercell: 4 s on 16 vCPUs (Intel Xeon).", "r²SCAN single point, 3 runs (3 atoms, 4,374 k-points): 35 to 93 s each on 4 vCPUs, summing to 2.8 min.", "r²SCAN single point, 14 runs: from 26 s (53 atoms, 3×3×3 k-mesh, spin-polarised) to 5.5 min (53 atoms, 243 k-points) on 16 vCPUs (AMD EPYC), summing to 29 min.", "r²SCAN relaxation in a fixed cell, 14 runs (3×3×3 k-mesh): from 18 s (54 atoms, 4 steps) to 92 s (53 atoms, 7 steps) on 16 vCPUs (AMD EPYC), summing to 11 min.", "Together these used 11 vCPU-hours.", "Its runs, timed or not, include those on the perfect crystal, but not any shared ones behind its elements' energies and its competing phases."]}}